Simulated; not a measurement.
{"material": "amorphous Zr₃₉Hf₃₅Al₂₆ oxide", "family": "amorphous high-κ oxides", "design": {"base": "Hf", "second": "Al", "second_percent": 26, "third": "Zr", "third_percent": 39, "fourth": null, "fourth_percent": 0, "nitrogen": 0}, "nominal_atomic_percent": {"Al": 9.06, "Hf": 12.2, "O": 65.16, "Zr": 13.59}, "method": "One cell of this glass, which learned potentials quenched from the melt and DFT then relaxed. One cell's values scatter about the glass's. Springs kept the hot anions from pairing. So fast a quench leaves more disorder than a real glass has, and the composition may really crystallise or unmix. VASP then calculated the cells in r²SCAN+rVV10 at one k-point, without spin. A cell counts as relaxed if no force is over 0.15 eV/Å. A learned potential proposes how the ions follow a strain or a field, and directions in which it slides are pinned. That can leave one cell's modulus a fifth too high. The moduli are Voigt's averages, an upper bound. Neighbours are counted within 1.32 times the cation's usual distance to its three nearest anions, and their means are over the cations. The mean bond length averages each kind of bond's median. The formation energy is from the elements' crystals and molecules, whose runs had their own cutoff and k-meshes, with no correction. The electrons' responses are plain r²SCAN's. The spectrum is of independent electrons on a finer mesh, with the empty bands raised by HSE06's shift. Tauc's line is fitted where α is 30,000 to 200,000 per cm, and no gap is given where it ends well below the cells' lowest transitions. The index is at 633 nm, from ε∞ in a finite field, with that spectrum's dispersion.", "check_against_measurements": {"summary": "Against measurements on dense films and bulk glasses of oxides and oxynitrides, this method's mean error, and its root-mean-square error in a change, were: density 1% low and 5% (45 cases); Young's modulus 18% low and 21% (29 cases); index 1% high and 3% (34 cases); dielectric constant κ 3% low and 37% (76 cases); Tauc gap 13% low and 23% (31 cases, and 1 with no value). Over amorphous materials of all sorts, they were 1% high and 2% for 50 bond lengths, and 1% high and 13% for 53 coordination numbers. No formation energy or thermal conductivity was compared.", "properties": {"density": {"bar": "met", "least_change_taken_as_resolved": "12%"}, "Young's modulus": {"bar": "missed, with an error in a change of 21% (23% among films), against a bar of 11% and 64% for predicting no change", "least_change_taken_as_resolved": "26%"}, "refractive index": {"bar": "missed, with an error in a change of 4.1% among films, against a bar of 3.5% and 19% for predicting no change", "least_change_taken_as_resolved": "7%"}, "dielectric constant κ": {"bar": "missed, with an error in a change of 37% (45% among films), against a bar of 15% and 90% for predicting no change", "least_change_taken_as_resolved": "57%"}, "Tauc gap": {"bar": "missed, with an error in a change of 23%, against a bar of 9% and 39% for predicting no change", "least_change_taken_as_resolved": "26%"}, "mean bond length": {"bar": "missed, with an error in a change of 2.7% among films, against a bar of 2% and 22% for predicting no change", "least_change_taken_as_resolved": "4%"}, "mean coordination number": {"bar": "missed, with an error in a change of 13% (15% among films), against a bar of 10% and 69% for predicting no change", "least_change_taken_as_resolved": "17%"}}}, "known_limit": "In the comparison with measurements, five of nine films with much La or Zr had a calculated κ of 1.6 to 1.8 times the measured one, though two of LaLuO₃ had a third too little. So a rise in κ that comes from adding either may not be real.", "atoms_in_the_cell": {"Al": 10, "Hf": 12, "O": 65, "Zr": 13}, "density_g_per_cm3": 6.597, "youngs_modulus_gpa": 149.594, "mean_coordination": 6.086, "mean_bond_length_angstrom": 2.046, "formation_energy_ev_per_atom": -3.574, "bulk_modulus_gpa": 132.944, "shear_modulus_gpa": 56.99, "failures": [], "structure_from_the_learned_potential": {"cubic_cell_side_angstrom": 10.565, "positions_angstrom": {"Al": [[5.569, 5.763, 4.855], [0.466, 2.913, 0.769], [6.951, 3.629, 6.047], [1.199, 6.171, 1.238], [8.025, 6.619, 6.046], [7.471, 0.469, 4.562], [7.945, 3.377, 1.09], [6.488, 7.499, 8.675], [8.028, 3.027, 3.832], [3.431, 8.563, 1.728]], "Hf": [[7.678, 4.841, 9.095], [6.365, 9.773, 0.232], [4.646, 8.573, 6.059], [2.142, 9.819, 4.209], [6.18, 8.69, 3.341], [9.727, 8.727, 10.151], [9.68, 0.438, 1.954], [3.429, 7.482, 9.404], [4.623, 1.411, 5.54], [2.194, 0.463, 0.442], [5.773, 5.912, 1.337], [0.454, 5.721, 8.15]], "O": [[8.435, 9.769, 0.885], [7.02, 3.429, 7.765], [3.889, 8.474, 3.952], [1.845, 4.206, 8.28], [9.569, 5.689, 6.684], [2.4, 7.19, 2.112], [1.795, 6.141, 10.029], [8.794, 1.411, 3.579], [8.887, 3.25, 5.467], [7.157, 0.345, 9.24], [7.28, 7.237, 2.296], [1.489, 5.51, 6.041], [5.04, 0.79, 0.009], [4.001, 2.885, 9.043], [0.471, 7.746, 8.582], [2.822, 8.979, 0.076], [7.897, 5.114, 0.939], [4.046, 6.237, 0.386], [4.935, 4.011, 0.97], [7.273, 5.149, 5.118], [4.026, 6.513, 5.693], [5.192, 8.359, 1.556], [9.885, 9.975, 8.495], [5.851, 10.202, 4.875], [6.915, 2.921, 2.413], [7.894, 8.401, 9.346], [0.363, 10.132, 0.493], [9.648, 4.931, 9.301], [2.882, 4.5, 4.04], [0.566, 3.221, 4.311], [5.227, 8.439, 9.587], [6.415, 6.176, 9.9], [1.327, 2.198, 10.021], [8.075, 9.454, 3.774], [4.264, 2.006, 3.609], [2.226, 0.203, 8.795], [7.079, 3.103, 10.164], [6.698, 2.167, 4.926], [10.202, 7.109, 0.891], [3.07, 8.304, 7.543], [7.163, 6.243, 7.586], [3.197, 2.596, 6.452], [3.913, 5.657, 8.42], [3.185, 2.17, 1.301], [2.79, 10.14, 2.285], [5.173, 4.187, 5.827], [9.358, 2.392, 0.922], [9.001, 4.341, 3.109], [5.661, 1.104, 7.183], [8.615, 0.341, 5.948], [4.999, 5.95, 3.2], [1.818, 1.218, 4.481], [9.116, 6.847, 4.395], [0.351, 2.006, 7.124], [0.889, 1.628, 1.949], [3.446, 10.275, 5.822], [0.541, 5.876, 3.099], [6.2, 0.075, 2.177], [1.276, 8.006, 4.724], [6.186, 8.774, 7.334], [1.47, 4.323, 1.172], [0.568, 10.054, 5.926], [8.714, 8.276, 6.502], [0.107, 9.985, 3.376], [6.288, 7.486, 5.055]], "Zr": [[5.866, 1.981, 8.925], [3.354, 4.716, 6.685], [10.399, 1.571, 5.322], [1.247, 9.425, 7.688], [2.574, 6.481, 4.043], [7.971, 9.908, 7.63], [2.034, 2.153, 8.104], [10.251, 4.922, 4.878], [2.316, 2.756, 3.223], [8.999, 6.222, 2.343], [9.749, 8.768, 4.825], [3.281, 4.425, 10.245], [5.168, 1.953, 1.792]]}}, "structure_relaxed_by_dft": {"cubic_cell_side_angstrom": 10.529, "positions_angstrom": {"Al": [[5.547, 5.738, 4.845], [0.451, 2.904, 0.767], [6.961, 3.613, 6.02], [1.192, 6.157, 1.242], [7.97, 6.619, 6.012], [7.441, 0.455, 4.512], [7.92, 3.37, 1.081], [6.454, 7.464, 8.65], [8.01, 3.019, 3.801], [3.415, 8.547, 1.715]], "Hf": [[7.655, 4.824, 9.063], [6.347, 9.719, 0.229], [4.613, 8.547, 6.057], [2.137, 9.802, 4.193], [6.14, 8.636, 3.335], [9.697, 8.703, 10.094], [9.651, 0.423, 1.936], [3.408, 7.421, 9.381], [4.646, 1.414, 5.518], [2.2, 0.462, 0.424], [5.746, 5.898, 1.328], [0.456, 5.691, 8.129]], "O": [[8.409, 9.714, 0.885], [7.0, 3.418, 7.738], [3.881, 8.454, 3.943], [1.85, 4.189, 8.244], [9.518, 5.679, 6.677], [2.376, 7.194, 2.113], [1.779, 6.094, 9.999], [8.78, 1.406, 3.56], [8.835, 3.25, 5.447], [7.154, 0.354, 9.244], [7.246, 7.203, 2.291], [1.479, 5.491, 6.029], [5.003, 0.761, 0.009], [3.992, 2.863, 9.009], [0.472, 7.711, 8.56], [2.8, 8.945, 0.069], [7.877, 5.103, 0.91], [4.004, 6.192, 0.41], [4.941, 3.992, 0.989], [7.251, 5.132, 5.081], [4.021, 6.489, 5.685], [5.165, 8.321, 1.544], [9.844, 9.94, 8.445], [5.832, 10.16, 4.86], [6.897, 2.903, 2.4], [7.854, 8.371, 9.314], [0.367, 10.097, 0.475], [9.634, 4.88, 9.289], [2.889, 4.487, 4.043], [0.549, 3.23, 4.28], [5.199, 8.398, 9.561], [6.368, 6.145, 9.867], [1.334, 2.212, 9.989], [8.046, 9.413, 3.745], [4.233, 1.974, 3.596], [2.212, 0.201, 8.753], [7.048, 3.091, 10.131], [6.677, 2.15, 4.889], [10.171, 7.085, 0.865], [3.062, 8.264, 7.519], [7.127, 6.218, 7.557], [3.201, 2.563, 6.429], [3.914, 5.639, 8.385], [3.178, 2.216, 1.263], [2.807, 10.136, 2.268], [5.169, 4.156, 5.802], [9.318, 2.364, 0.915], [8.975, 4.332, 3.079], [5.724, 1.067, 7.145], [8.591, 0.324, 5.898], [4.964, 5.986, 3.2], [1.787, 1.226, 4.463], [9.086, 6.834, 4.385], [0.316, 2.057, 7.103], [0.892, 1.615, 1.934], [3.435, 10.256, 5.811], [0.544, 5.882, 3.092], [6.183, 0.064, 2.185], [1.29, 7.993, 4.767], [6.147, 8.745, 7.323], [1.456, 4.305, 1.203], [0.567, 10.057, 5.895], [8.681, 8.256, 6.495], [0.13, 9.925, 3.345], [6.287, 7.45, 5.068]], "Zr": [[5.854, 1.967, 8.891], [3.348, 4.687, 6.669], [10.356, 1.578, 5.304], [1.245, 9.381, 7.64], [2.57, 6.474, 4.038], [7.907, 9.897, 7.595], [2.01, 2.146, 8.064], [10.209, 4.927, 4.873], [2.295, 2.765, 3.209], [8.972, 6.211, 2.323], [9.71, 8.757, 4.818], [3.258, 4.351, 10.267], [5.15, 1.932, 1.787]]}}, "run_times": ["melt and quench on the learned potential PET-MAD-S 1.6 (with VASP's single points, to correct its pressure), 6 runs (98 to 103 atoms): 6,511 to 8,681 s each on 4 vCPUs (AMD EPYC).", "r²SCAN+rVV10 relaxation in VASP, 6 runs (98 to 103 atoms): 262 to 781 s each on 16 vCPUs (AMD EPYC, Intel Xeon).", "r²SCAN response to a field in VASP, 4 runs (98 to 103 atoms): 1,046 to 3,095 s each on 16 vCPUs (AMD EPYC, Intel Xeon).", "r²SCAN+rVV10 force constants in VASP, 4 runs (98 to 103 atoms): 415 to 640 s each on 16 vCPUs (AMD EPYC, Intel Xeon).", "r²SCAN+rVV10 elastic constants in VASP, 6 runs (98 to 103 atoms): 731 to 1,365 s each on 16 vCPUs (AMD EPYC).", "HSE06 levels in VASP, 4 runs (98 to 103 atoms): 178 to 349 s each on 16 vCPUs (AMD EPYC, Intel Xeon).", "r²SCAN optical spectrum in VASP, 4 runs (98 to 103 atoms): 566 to 1,332 s each on 16 vCPUs (AMD EPYC, Intel Xeon)."]}